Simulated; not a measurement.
{"formula": "Pb2O3", "space_group": "P2_1/c", "property": "an insulator's optical gap, which is its quasiparticle gap less the exciton's binding", "method": {"name": "G₀W₀ with the Bethe–Salpeter equation, starting from the crystal as relaxed in r²SCAN", "program": "dft", "as_run": ["Optical gap by G₀W₀ and the Bethe–Salpeter equation, in the DFT code, from r²SCAN's states on its structure from r²SCAN. Spin–orbit coupling, phonons and the ions' screening are left out."], "by_quantity": ["optical gap: G₀W₀ and the Bethe–Salpeter equation, for the lowest exciton, which may be dark or indirect; estimated for the indirect exciton, with the direct one at 2.07 eV"], "in_general": "The lowest singlet exciton's binding energy is taken off G₀W₀'s gap from r²SCAN, which copper can make 1 eV too low. Spin–orbit coupling, phonons and the ions' screening are left out. The result missed 45 measured optical gaps above 3 eV by 0.4 eV on average, against HSE06's 0.8. It was 0.3 eV too high in d⁰ and f⁰ oxides under 5 eV, probably partly because our basis is incomplete, and averaged 0.3 too low above 5 eV. The DFT code calculates the quasiparticle levels and solves the equation. Our own scripts extrapolate both in k-points and basis, subtract the binding from the gap, and use the Wannier–Mott formula for an exciton that is too wide.", "caveats": ["No parameter was fitted to measurement, but r²SCAN is G₀W₀'s usual start here because it came nearest to measured gaps in tests, which may have included this crystal."]}, "notes": ["Optical gap by G₀W₀ and the Bethe–Salpeter equation, in the DFT code, from r²SCAN's states on its structure from r²SCAN. Spin–orbit coupling, phonons and the ions' screening are left out."], "values": {"optical_gap_by_G₀W₀_and_the_Bethe–Salpeter_equation_in_eV": "1.97 (estimated for the indirect exciton, with the direct one at 2.07 eV)", "energy_of_the_lowest_direct_exciton_by_G₀W₀_and_the_Bethe–Salpeter_equation_in_eV": 2.07, "excess_of_the_least_direct_gap_over_the_band_gap_by_G₀W₀_before_the_exciton_in_eV": 0.1, "binding_energy_of_the_exciton_that_the_optical_gap_counts_in_eV": 0.24, "band_gap_by_G₀W₀_before_the_exciton_in_eV": 2.21, "is_found_to_have_a_dark_or_weak_lowest_exciton_with_no_bright_line_within_0.4_eV_(counted_as_no_if_its_brightness_isn't_calculated)": false}, "structure": {"cell": {"a": 7.601, "b": 5.673, "c": 7.879, "beta": 113.02}, "sites": [["Pb", "4e", 0.0871, 0.2457, 0.1165], ["Pb", "4e", 0.3876, 0.7423, 0.8499], ["O", "4e", 0.0629, 0.0697, 0.3584], ["O", "4e", 0.1907, 0.5899, 0.551], ["O", "4e", 0.3677, 0.1272, 0.7621]], "relaxed_in": "r²SCAN", "starting_structure": "a calculated one from the Materials Project"}, "notes_on_the_results": {"notes": ["Band gap by G₀W₀: 2.21 eV, indirect, from a point near k = (0.06, 0.19, −0.06) to the zone-boundary point k = (0.5, 0, 0). The least direct gap is 2.31 eV, at the zone-boundary point k = (0.5, 0, 0). Here k is in the reciprocal axes of the conventional cell.", "On r²SCAN's bands, all moved by one shift, the equation binds the lowest singlet exciton by 0.25 eV below the least direct gap, with an electronic permittivity of 5.97 in the random-phase approximation, after numerical corrections to the 0.28 and 0.26 eV that meshes of 40 and 64 k-points give. G₀W₀'s own levels, by a run on a coarse mesh, hardly change that.", "The lowest singlet is dark, with an oscillator strength under 0.0001 per nm³. It sets the optical gap all the same, since it can still absorb a little, by itself or with a phonon. The first bright line lies about 21 meV above it.", "Optical gap: 1.97 eV, with a numerical error of about 0.06 eV. That is an estimate of the indirect exciton's energy. Only the direct exciton is calculated, which lies at 2.07 eV, and the indirect one is taken to be bound as strongly. Light makes an indirect exciton only with a phonon, so absorption begins weakly.", "Spin–orbit coupling changes r²SCAN's gap by under 0.02 eV, which isn't included."], "on_the_method": {"caveats": ["Optical gap: 1.97 eV, with a numerical error of about 0.06 eV. That is an estimate of the indirect exciton's energy."], "uncertainty_of_the_calculation": {"optical gap": "0.06 eV"}}}, "run_times": {"this_calculation": ["G₀W₀@r²SCAN quasiparticle energies with their ground state, 4 runs (20 atoms): from 18 s (2 k-points, 802 bands, 100 eV screening cutoff) to 64 s (2 k-points, 1,629 bands, 165 eV screening cutoff) on 4 vCPUs (AMD EPYC), summing to 2.7 min.", "G₀W₀@r²SCAN quasiparticle energies with their ground state, 2 runs (20 atoms): 19 s (24 k-points, 802 bands, 100 eV screening cutoff) and 30 s (2 k-points, 3,101 bands, 260 eV screening cutoff) on 16 vCPUs (AMD EPYC).", "r²SCAN single point with band energies, 2 runs (20 atoms, 36 k-points): 14 s (bands at 2 k-points) and 16 s (bands at 8 k-points) on 4 vCPUs (AMD EPYC).", "r²SCAN single point with band energies, 3 runs (20 atoms, 120 k-points): from 7 s (bands at 1 k-point) to 16 s (bands at 18 k-points) on 16 vCPUs, summing to 31 s.", "r²SCAN DFPT permittivity and Born charges with their ground state (20 atoms, 72 k-points, 288-point k-mesh for the field's response in a reduced basis): 3.4 min on 16 vCPUs (AMD EPYC).", "BSE@r²SCAN singlet and triplet excitons with their ground state and RPA screening, 5 runs (20 atoms): from 38 s (24 k-points, 15 valence and 4 conduction bands, 251 empty bands in the screening, 50 eV screening cutoff) to 5.2 min (24 k-points, 40 valence and 26 conduction bands, 819 empty bands in the screening, 110 eV screening cutoff) on 16 vCPUs (AMD EPYC), summing to 14 min.", "BSE@G₀W₀@r²SCAN singlet exciton with its quasiparticle energies and ground state (20 atoms, 40 k-points, 15 valence and 4 conduction bands, 710 empty bands in the screening, 100 eV screening cutoff): 19 min on 16 vCPUs (AMD EPYC).", "r²SCAN+SOC single point with band energies (20 atoms, 36 k-points, with a search for the band edges over many further k-points): 13 s on 16 vCPUs (AMD EPYC).", "Together these used 10 vCPU-hours."]}}